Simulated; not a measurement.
{"formula": "SrSnF6", "space_group": "Fm-3m", "property": "infrared spectrum", "method": {"name": "r²SCAN, from the harmonic vibrations at Γ and the Born charges", "program": "dft", "known_error": "In our tests of r²SCAN on 200 measured infrared and Raman lines of 41 crystals, half of the frequencies were within 1.6% and nine in ten within 7%, soft ones worst, but no intensity was compared with a measurement."}, "notes": ["By symmetry, the optical modes are A1g + Eg + T2g, seen in Raman spectra alone; 3T1u, seen in infrared spectra alone; and T1g + T2u, seen in neither.", "Only a few kinds of bond are examined in naming a mode's motion, so it may also stretch others.", "The lines are at their harmonic, transverse frequencies, and a negative one is imaginary. Stability away from Γ wasn't calculated. Intensities are areas, averaged over directions and for a mole of the formula as it's written. A relative one has the largest as 100, and is null where symmetry forbids the line. Only the main shares of the kinetic energy are given.", "The values leave out spin–orbit coupling.", "The remaining notes are on the crystal's structure and ground state.", "The gap of a halide in r²SCAN is typically 25 to 35% too narrow, by our tests."], "caution": "Some of these results are doubtful; see the notes after them.", "values": {"infrared_active_lines": 3, "strongest_line_cm-1": 559, "its_intensity_km_per_mol": 1225, "total_intensity_km_per_mol": 1754, "highest_polar_longitudinal_frequency_cm-1": 623, "lines": [{"frequency_cm-1": -13, "symmetry": "T1g", "relative_intensity": null, "raman_active": false, "kinetic_energy": "F 100%", "motion": "turns SnF₆ groups"}, {"frequency_cm-1": 135, "symmetry": "T2u", "relative_intensity": null, "raman_active": false, "kinetic_energy": "F 100%", "motion": "bends SnF₆ groups"}, {"frequency_cm-1": 152, "symmetry": "T1u", "relative_intensity": 37, "raman_active": false, "kinetic_energy": "Sr 58%, F 41%"}, {"frequency_cm-1": 228, "symmetry": "T2g", "relative_intensity": null, "raman_active": true, "kinetic_energy": "F 100%", "motion": "bends SnF₆ groups"}, {"frequency_cm-1": 242, "symmetry": "T1u", "relative_intensity": 6, "raman_active": false, "kinetic_energy": "Sn 45%, F 41%", "motion": "bends SnF₆ groups"}, {"frequency_cm-1": 488, "symmetry": "Eg", "relative_intensity": null, "raman_active": true, "kinetic_energy": "F 100%", "motion": "stretches Sn–F antisymmetrically"}, {"frequency_cm-1": 559, "symmetry": "T1u", "relative_intensity": 100, "raman_active": false, "kinetic_energy": "F 83%, Sn 17%", "motion": "stretches Sn–F antisymmetrically"}, {"frequency_cm-1": 615, "symmetry": "A1g", "relative_intensity": null, "raman_active": true, "kinetic_energy": "F 100%", "motion": "stretches Sn–F symmetrically"}]}, "structure": {"cell": {"a": 8.756}, "sites": [["Sr", "4a", 0, 0, 0], ["Sn", "4b", 0.5, 0.5, 0.5], ["F", "24e", 0.275, 0, 0]], "relaxed_in": "r²SCAN", "starting_structure": "a calculated one, made by putting other elements into a structure from the Materials Project or the Crystallography Open Database and relaxing it with the learned potential PET-OMat"}, "ground_state": {"method": "r²SCAN", "program": "dft", "energy_above_hull_meV_per_atom": 16, "magnetic_order": "none"}, "notes_on_the_results": {"notes": ["The Born charges, as means over directions and each element's atoms, are 2.50 for Sr, 3.63 for Sn and −1.02 for F. A line's dipole needn't follow from the mean Born charges, since their principal values run from −1.76 to −0.65 for F. A flat surface's strongest phonon polariton, at which the permittivity is −1, lies at 600 cm⁻¹.", "The lowest vibration at Γ, at 13i cm⁻¹, is too near zero to tell whether the crystal would distort.", "The remaining notes are on the crystal's structure and ground state.", "The crystal lies 16 meV per atom above another structure of this formula, one from our own calculations in space group P4_2/m."]}, "run_times": {"this_property": ["r²SCAN DFPT Γ-point phonons, permittivity and Born charges with their ground state (8 atoms, 4×4×4 k-mesh, further k-points of its own for the field's response): 36 s on 4 vCPUs (AMD EPYC)."]}}